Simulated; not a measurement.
{"formula": "Ba2CdWO6", "space_group": "C2/m", "property": "infrared spectrum", "method": {"name": "r²SCAN, from the harmonic vibrations at Γ and the Born charges", "program": "dft", "known_error": "In our tests of r²SCAN on 200 measured infrared and Raman lines of 41 crystals, half of the frequencies were within 1.6% and nine in ten within 7%, soft ones worst, but no intensity was compared with a measurement."}, "notes": ["By symmetry, the optical modes are 7Ag + 5Bg, seen in Raman spectra alone; and 6Au + 9Bu, seen in infrared spectra alone.", "The lines are at their harmonic, transverse frequencies. Stability away from Γ wasn't calculated. Only some are described one by one, mostly the strongest. Intensities are areas, averaged over directions and for a mole of the formula as it's written. A relative one has the largest as 100, and is null where symmetry forbids the line. Brackets give the direction of the field that is absorbed. Only the main shares of the kinetic energy are given. A line with no motion named may still stretch bonds.", "The values leave out spin–orbit coupling.", "The remaining notes are on the crystal's structure and ground state.", "In a wide-gap oxide of Ti, V, Nb, Ta, Mo or W, the gap in r²SCAN is typically 0 to 15% below the measured edge of absorption, by our tests.", "With spin–orbit coupling a gap in r²SCAN is usually too narrow, so it needn't be nearer the real one than the gap without."], "caution": "Some of these results are doubtful; see the notes after them.", "values": {"infrared_active_lines": 15, "strongest_line_cm-1": 584, "its_intensity_km_per_mol": 1492, "total_intensity_km_per_mol": 10553, "highest_polar_longitudinal_frequency_cm-1": 722, "lines": [{"frequency_cm-1": 19, "symmetry": "Bg", "relative_intensity": null, "raman_active": true, "kinetic_energy": "O 99%", "motion": "turns WO₆ groups"}, {"frequency_cm-1": 159, "symmetry": "Bu (⊥ b)", "relative_intensity": 34, "raman_active": false, "kinetic_energy": "Cd 70%, O 23%"}, {"frequency_cm-1": 163, "symmetry": "Bu (⊥ b)", "relative_intensity": 36, "raman_active": false, "kinetic_energy": "Cd 69%, O 22%"}, {"frequency_cm-1": 281, "symmetry": "Au (∥ b)", "relative_intensity": 78, "raman_active": false, "kinetic_energy": "O 51%, W 45%", "motion": "bends WO₆ groups"}, {"frequency_cm-1": 284, "symmetry": "Bu (⊥ b)", "relative_intensity": 80, "raman_active": false, "kinetic_energy": "O 53%, W 43%", "motion": "bends WO₆ groups"}, {"frequency_cm-1": 288, "symmetry": "Bu (⊥ b)", "relative_intensity": 88, "raman_active": false, "kinetic_energy": "O 55%, W 42%", "motion": "bends WO₆ groups"}, {"frequency_cm-1": 584, "symmetry": "Au (∥ b)", "relative_intensity": 100, "raman_active": false, "kinetic_energy": "O 97%", "motion": "stretches W–O antisymmetrically"}, {"frequency_cm-1": 586, "symmetry": "Bu (⊥ b)", "relative_intensity": 100, "raman_active": false, "kinetic_energy": "O 97%", "motion": "stretches W–O antisymmetrically"}, {"frequency_cm-1": 590, "symmetry": "Bu (⊥ b)", "relative_intensity": 98, "raman_active": false, "kinetic_energy": "O 97%", "motion": "stretches W–O antisymmetrically"}, {"frequency_cm-1": 831, "symmetry": "Ag", "relative_intensity": null, "raman_active": true, "kinetic_energy": "O 100%", "motion": "stretches W–O symmetrically"}], "all_absorbing_lines_cm-1": [102, 104, 111, 156, 159, 163, 202, 213, 231, 281, 284, 288, 584, 586, 590], "their_relative_intensities": [24, 21, 16, 33, 34, 36, 0, 0, 0, 78, 80, 88, 100, 100, 98]}, "structure": {"cell": {"a": 10.231, "b": 5.904, "c": 5.933, "beta": 125.37}, "sites": [["Ba", "4i", 0.25, 0, 0.7492], ["Cd", "2a", 0, 0, 0], ["W", "2d", 0, 0.5, 0.5], ["O", "4i", 0.2711, 0, 0.2352], ["O", "8j", 0.0184, 0.2701, 0.2903]], "relaxed_in": "r²SCAN", "starting_structure": "a calculated one, made by putting other elements into a structure from the Materials Project or the Crystallography Open Database and relaxing it with the learned potential PET-OMat"}, "ground_state": {"method": "r²SCAN", "program": "dft", "energy_above_hull_meV_per_atom": 0, "magnetic_order": "none"}, "notes_on_the_results": {"notes": ["The second strongest line, at 586 cm⁻¹, is 100% as strong as the strongest, so a small error could make them change places.", "The Born charges, as means over directions and each element's atoms, are 2.78 for Ba, 3.06 for Cd, 7.28 for W and −2.65 for O.", "The lowest vibration at Γ, at 19 cm⁻¹, is too near zero to tell whether the crystal would distort."]}, "run_times": {"this_property": ["r²SCAN DFPT Γ-point phonons, permittivity and Born charges with their ground state (10 atoms, 4×4×4 k-mesh, 4×4×4 k-mesh for the field's response in a reduced basis): 6.0 min on 16 vCPUs (AMD EPYC)."]}}